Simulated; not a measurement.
{"series": "cyclo[CCCH2CH2CH(O)CH]*, on the clean faces of conductors", "what_changes": "the face", "about": "These values are gathered from the members' own records, and the series may have further members that aren't given here. A pair of members is compared in the methods that have both. The methods disagree on it if two put it in opposite orders, each by more than any stated margin, and it's otherwise too close to tell if one is within that margin. Signs are counted likewise. A percentage is null where the mean size is within the margin. Agreement between methods doesn't show that they're right.", "quantities": [{"quantity": "the energy of H2O(g) + 6 CH4(g) → cyclo[CCCH2CH2CH(O)CH]* + 10 H2(g), in eV", "methods_and_checks": ["Plane-wave PAW DFT. rev-vdW-DF2 made the structures and vibrations, from starts that learned potentials proposed, and r²SCAN+rVV10, optB88-vdW and RPBE are single points on those structures. optB88-vdW is close kin to rev-vdW-DF2, so their agreement shows little, and RPBE has no dispersion, so it binds large fragments too weakly. A star marks what is adsorbed. Each fragment is alone in its cell on a clean face, where a film that grows is crowded and rough. Energies are electronic, with no zero-point energy unless they say so. Against 9 binding energies of H, O and small molecules on Ru, Rh and Ir, derived from measurements, the mean absolute error was 0.33 eV (29% of the mean size) in rev-vdW-DF2, 0.49 (43%) in r²SCAN+rVV10, 0.33 (29%) in optB88-vdW and 0.29 (25%) in RPBE. In rev-vdW-DF2, all of them were too strong. RPBE's error is mostly that of NH₃ and two alkanes, which it binds too weakly or not at all. In rev-vdW-DF2, 7 differences between them of over 0.2 eV (0.61 on average) were 25% off, and 100% had the right sign. So rev-vdW-DF2 missed our pass mark (0.2 eV and 25%, with differences under 50% off and 85% right in sign). Trends between faces are barely tested. No measured case had a halogen, a precursor or a large ligand, or was on Mo or a compound."], "members": [{"member": "Ru(0001)", "rev-vdW-DF2": 5.37, "r²SCAN+rVV10": 5.95, "optB88-vdW": 5.48, "RPBE": 7.99}, {"member": "W(110)", "rev-vdW-DF2": 3.32, "r²SCAN+rVV10": 3.76, "optB88-vdW": 3.41, "RPBE": 5.79}], "agreement": {"margin": 0.05, "all methods but RPBE": {"on_each_member's_sign": {"agree": 2, "disagree": 0}, "on_each_pair's_order": {"agree": 1, "disagree": 0}}, "all methods": {"on_each_member's_sign": {"agree": 2, "disagree": 0}, "on_each_pair's_order": {"agree": 1, "disagree": 0}}, "r²SCAN+rVV10 against rev-vdW-DF2": {"on_each_member's_sign": {"agree": 2, "disagree": 0}, "on_each_pair's_order": {"agree": 1, "disagree": 0}, "mean_difference": 0.51, "mean_absolute_difference_as_percent_of_the_mean_size": 11.7, "mean_absolute_difference_in_changes_between_members_as_percent_of_their_mean_size": 6.8}, "optB88-vdW against rev-vdW-DF2": {"on_each_member's_sign": {"agree": 2, "disagree": 0}, "on_each_pair's_order": {"agree": 1, "disagree": 0}, "mean_difference": 0.1, "mean_absolute_difference_as_percent_of_the_mean_size": 2.3, "mean_absolute_difference_in_changes_between_members_as_percent_of_their_mean_size": 1.0}, "RPBE against rev-vdW-DF2": {"on_each_member's_sign": {"agree": 2, "disagree": 0}, "on_each_pair's_order": {"agree": 1, "disagree": 0}, "mean_difference": 2.54, "mean_absolute_difference_as_percent_of_the_mean_size": 58.6, "mean_absolute_difference_in_changes_between_members_as_percent_of_their_mean_size": 7.3}}}]}